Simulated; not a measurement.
{"formula": "TiReSi", "space_group": "P-62m", "property": "electric field gradients and quadrupole couplings", "method": {"name": "r²SCAN", "program": "dft", "known_error": "In our tests on 74 crystals, 83 quadrupole couplings of various elements lay typically 10% from the measured ones, and within 25% four times in five, though small ones can be far off."}, "notes": ["The gradients are for atoms at rest. Vzz is the tensor's principal value of largest size. A coupling is the size of eQVzz/h, for the isotope's tabulated quadrupole moment Q (Stone, IAEA, INDC(NDS)-0833, 2021). A site's number counts its element's sites in the structure's order. The gradients are calculated with harder PAW data than usual, which can change the gradients at elements other than Re by about a tenth.", "Spin–orbit coupling is left out, which can move the gradients at and beside Re. In our tests it moved some heavy elements' by next to nothing, and Bi's in Bi₂Se₃ by over half."], "caution": "Some of these results are doubtful; see the notes after them.", "values": {"sites": {"Ti": {"Vzz_1e21_V_per_m2": 3.16, "asymmetry": 0.66, "isotope": "49Ti", "quadrupole_coupling_size_MHz": 18.8, "highest_NQR_line_MHz": 3.85}, "Re": {"Vzz_1e21_V_per_m2": 13.0, "asymmetry": 0.23, "Vzz_axis": "along c", "isotope": "187Re", "quadrupole_coupling_size_MHz": 609, "highest_NQR_line_MHz": 181}, "Si1": {"Vzz_1e21_V_per_m2": -0.62, "asymmetry": 0.0}, "Si2": {"Vzz_1e21_V_per_m2": 3.33, "asymmetry": 0.0}}}, "structure": {"cell": {"a": 6.778, "c": 3.228}, "sites": [["Ti", "3f", 0.4023, 0, 0], ["Re", "3g", 0.7379, 0, 0.5], ["Si", "1a", 0, 0, 0], ["Si", "2d", "1/3", "2/3", 0.5]], "relaxed_in": "r²SCAN", "starting_structure": "a calculated one from the Materials Project"}, "ground_state": {"method": "r²SCAN", "program": "dft", "energy_above_hull_meV_per_atom": 0, "magnetic_order": "none"}, "notes_on_the_results": {"notes": ["By Löwdin's projections, Re's d orbitals hold 6.27 electrons, and dxy + dx²−y² − (dxz + dyz)/2 − dz² is +0.04, with z along the axis of Vzz. These counts move charge from anions to cations, so they compare only between sites with like neighbours, and to about 0.03 electron. A positive imbalance makes Vzz more positive, but uneven p orbitals, which aren't counted, often outweigh it.", "At Ti, Si1 and Si2, a coarser mesh of k-points may change the gradient by up to a quarter, or by 0.04 × 10²¹ V/m² where it is small."]}, "run_times": {"this_property": ["r²SCAN single point with electric field gradients (9 atoms, 3,600 k-points, 800 eV cutoff): 49 s on 16 vCPUs (AMD EPYC).", "r²SCAN single point with electric field gradients (9 atoms, 2,000 k-points, 800 eV cutoff): 79 s on 4 vCPUs (AMD EPYC).", "r²SCAN single point (9 atoms, 960 k-points): 21 s on 4 vCPUs (AMD EPYC).", "Together these used 20 vCPU-minutes."]}}